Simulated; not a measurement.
{"formula": "LiBaPu2N4", "space_group": "Cmcm", "property": "plasma frequency and Fermi velocity", "method": {"name": "r²SCAN", "program": "The DFT code and BoltzTraP2 26.3.1", "known_error": "In our tests on 28 metals, its plasma frequencies missed the measured ones by 13% in the median and were mostly too high, most of all in the magnets Fe and FeSn, at 1.7 and 2.6 times the measured."}, "notes": ["BoltzTraP2 interpolated the bands from 420 irreducible k-points. The sums over the Fermi surface are at 300 K, without spin–orbit coupling. The plasma frequency is Drude's, unscreened. All electrons are taken to have one mean free path λ, which isn't calculated. Correlations that make electrons heavier are left out.", "In reality an actinide's 5f bands are much changed by spin–orbit coupling and by correlation, which are left out, so these figures are only a rough guide wherever those bands reach the Fermi level.", "These are the figures of the magnetic order that is given, and can change much with that order.", "The remaining notes are on the crystal's structure and ground state.", "A partly filled 5f shell has several states in r²SCAN, and a calculation can end in one that is up to 0.1 eV per atom above the lowest, with another gap and another ranking of the magnetic orders. In our tests, r²SCAN's volumes for metals with moments on plutonium ran from 6% too small to 10% too large.", "The ground state's moments on plutonium are the spins alone, without the orbital moments that spin–orbit coupling brings. The real moments on plutonium, and their order, may be quite different, and in many such metals they vanish.", "DFT can miss strong correlation in the 5f bands of plutonium, so the real states at the Fermi level may be quite different.", "r²SCAN can give a metal moments that are too large, or that the real one lacks, and can choose the wrong order."], "caution": "Some of these results are doubtful; see the notes after them.", "values": {"plasma_frequency_eV": 0.71, "rms_fermi_velocity_1e5_m_per_s": 1.41, "resistivity_times_mean_free_path_1e-16_ohm_m2": 151, "lowest_plasma_frequency_eV": 0.66, "highest_plasma_frequency_eV": 0.74, "resistivity_times_mean_free_path_along_best_axis_1e-16_ohm_m2": 130, "resistivity_times_mean_free_path_along_worst_axis_1e-16_ohm_m2": 196, "spin_polarisation_of_current_percent": 100}, "structure": {"cell": {"a": 3.573, "b": 11.628, "c": 11.475}, "sites": [["Li", "4c", 0, 0.1742, 0.25], ["Ba", "4c", 0, 0.8999, 0.25], ["Pu", "8f", 0, 0.3656, 0.5593], ["N", "4a", 0, 0, 0], ["N", "4c", 0, 0.5865, 0.25], ["N", "8f", 0, 0.2533, 0.0976]], "relaxed_in": "r²SCAN", "starting_structure": "a calculated one from the Alexandria database"}, "ground_state": {"method": "r²SCAN", "program": "dft", "energy_above_hull_meV_per_atom": 0, "magnetic_order": "ferromagnetic"}, "notes_on_the_results": {"notes": ["The plasma frequency is 0.74 eV along a, 0.71 along b and 0.66 along c, with a root mean square of 0.71.", "The resistivity times λ is 130 × 10⁻¹⁶ Ω m² along a, 141 along b and 196 along c, with a harmonic mean of 151.", "The mean plasma frequency is 0.71 eV for the majority spin and 0.00 eV for the minority spin, which add in squares. In these sums the two spins have 0.14 and 0.00 states per eV and atom. With one relaxation time, the current's spin polarisation is 100%, in favour of the majority spin.", "In this method it has few carriers, whose number rests on a slight overlap of the bands, so these figures are only rough.", "The remaining notes are on the crystal's structure and ground state.", "The ground state's bands, in r²SCAN, touch or overlap only slightly, and that functional can close a real gap.", "Spin–orbit coupling takes the ground state's density of states at the Fermi level from 0.18 to 0.34 per eV per atom."]}, "run_times": {"this_property": ["r²SCAN single point with band energies, 5 runs (16 atoms, 480 k-points, spin-polarised): from 65 s (bands at 68 k-points) to 3.2 min (bands at 320 k-points) on 16 vCPUs, summing to 9.1 min.", "BoltzTraP2, band interpolation and Boltzmann transport, 3 runs (16 atoms, 10 bands): from 3 s (68 irreducible k-points) to 4 s (420 irreducible k-points) on 4 vCPUs (Intel Xeon), summing to 10 s.", "Together these used 2.4 vCPU-hours."]}}